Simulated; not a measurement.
{"formula": "TiO2", "space_group": "P2_1/c", "property": "effective masses", "method": {"name": "r²SCAN without spin–orbit coupling or phonons, as the bare bands' conductivity masses, averaged over each edge's carriers at 300 K", "program": "The DFT code and BoltzTraP2 26.3.1", "known_error": "We have no test on bands as narrow as its electrons', whose masses depend strongly on the functional, and whose real carriers often hop as small polarons, while in our tests the holes' masses of nine semiconductors were 13% off HSE06's."}, "notes": ["A carrier's mass is the harmonic mean over directions.", "The distance to the next band is the least at one k-point, among the states within 0.1 eV of the edge.", "Coordinates of k are in the reciprocal axes of the conventional cell.", "The remaining notes are on the crystal's structure and ground state.", "The gap in r²SCAN is typically 20 to 30% too narrow, by our tests."], "structure": {"cell": {"a": 4.804, "b": 4.867, "c": 5.04, "beta": 99.88}, "sites": [["Ti", "4e", 0.223, 0.0545, 0.2855], ["O", "4e", 0.0537, 0.742, 0.5366], ["O", "4e", 0.4365, 0.1776, 0.6478]], "relaxed_in": "r²SCAN", "starting_structure": "a calculated one from the Materials Project"}, "values": {"electron_mass_mₑ": 3.7, "electron_masses_by_direction_mₑ": {"at 5° from a": 2.5, "along b": 3.4, "at 5° from the normal to the ab plane": 9.9}, "electron_density_of_states_mass_mₑ": 6.1, "effective_density_of_conduction_states_at_300_K_per_cm3": 3.8e+20, "conduction_bottom_at": "zone-boundary point k = (0.5, 0, 0)", "distance_to_the_next_conduction_band_eV": 0.0, "hole_mass_mₑ": 1.6, "hole_masses_by_direction_mₑ": {"at 12° from the normal to the bc plane": 1.0, "along b": 2.2, "at 12° from c": 2.4}, "hole_density_of_states_mass_mₑ": 2.9, "effective_density_of_valence_states_at_300_K_per_cm3": 1.2e+20, "valence_top_at": "Γ", "distance_to_the_next_valence_band_eV": 0.01}, "measured": ["Measured on TiO2 (anatase, I41/amd): electron mass 1 m_e (smallest effective mass, slightly oxygen-deficient).", "Measured on TiO2 (anatase, I41/amd): electron mass 1 m_e (approximate).", "Measured on TiO2 (anatase, I41/amd): hole mass 0.8 m_e.", "Measured on TiO2 (anatase, I41/amd): hole mass 0.8 m_e (298 K)."], "ground_state": {"method": "r²SCAN", "program": "dft", "energy_above_hull_meV_per_atom": 41, "magnetic_order": "none"}, "notes_on_the_results": {"notes": ["The remaining notes are on the crystal's structure and ground state.", "The crystal lies 41 meV per atom above another structure of this formula, a measured one (COD 7206075) in space group I4_1/amd."]}, "run_times": {"this_property": ["r²SCAN single point with band energies, 5 runs (12 atoms, 90 k-points): from 3 s (bands at 144 k-points) to 9 s (bands at 320 k-points) on 16 vCPUs, summing to 35 s.", "r²SCAN single point with band energies (12 atoms, 90 k-points, bands at 1 k-point): 3 s on 4 vCPUs (AMD EPYC).", "BoltzTraP2, band interpolation and Boltzmann transport (12 atoms, 6 bands, 656 irreducible k-points): 14 s on 4 vCPUs (AMD EPYC).", "Together these used 10 vCPU-minutes."]}}